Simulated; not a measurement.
{"formula": "CuW2Cl10", "space_group": "P-1", "property": "Bader charges", "method": {"name": "r²SCAN+U+rVV10 (U = 3 eV on W), with Bader's analysis of the density", "program": "our DFT code", "known_error": "In our tests on over 100 crystals, our DFT code's and VASP's mean charges of an element differed by 0.01 e in the median, and by about 0.3 e at most, in perchlorates, where our DFT code's match a calculation with all the electrons."}, "notes": ["Sites are numbered by element in the order of the structure's list, and are given only where an element's atoms differ by 0.05 e or more.", "A Bader charge is not an oxidation state: in a salt it's usually smaller, and in an alloy it also counts how the atoms share the space.", "Our own script averages the atoms' charges, and gives any maximum of the density on a bond between two like atoms of a non-metal or metalloid to those atoms.", "The values leave out spin–orbit coupling.", "The remaining notes are on the crystal's structure and ground state.", "r²SCAN binds monovalent Cu in halides too weakly against divalent Cu and the metal, by 0.3 to 0.5 eV for each Cu atom in our tests against measurement. So it makes the real CuCl, CuBr and CuI unstable, and halides with less Cu too stable.", "The magnetic orders were compared without spin–orbit coupling, which is strong on W, and can change which is lowest.", "r²SCAN+U+rVV10 can choose the wrong magnetic order, or give one to a crystal that really has none.", "With a U, an order of the d orbitals can distort a crystal far more than it really does."], "caution": "The crystal's structure or ground state is in some doubt; see the notes after the results.", "values": {"mean_charges_e": {"Cu": 0.99, "W": 2.13, "Cl": -0.52}, "charges_of_unlike_sites_e": {"Cl1": -0.5, "Cl2": -0.53, "Cl3": -0.53, "Cl4": -0.5, "Cl5": -0.56, "Cl6": -0.54, "Cl7": -0.51, "Cl8": -0.53, "Cl9": -0.52, "Cl10": -0.52}, "mean_basin_volumes_Å3": {"Cu": 10.6, "W": 12.9, "Cl": 27.8}}, "structure": {"cell": {"a": 6.071, "b": 9.35, "c": 11.886, "alpha": 88.67, "beta": 77.36, "gamma": 73.39}, "sites": [["Cu", "2i", 0.0663, 0.3989, 0.2564], ["W", "2i", 0.2574, 0.0111, 0.256], ["W", "2i", 0.47, 0.6074, 0.2455], ["Cl", "2i", 0.0568, 0.2049, 0.1449], ["Cl", "2i", 0.097, 0.5928, 0.3658], ["Cl", "2i", 0.1009, 0.0051, 0.6355], ["Cl", "2i", 0.1824, 0.3964, 0.88], ["Cl", "2i", 0.2472, 0.7982, 0.1333], ["Cl", "2i", 0.2812, 0.1925, 0.3803], ["Cl", "2i", 0.3139, 0.5722, 0.639], ["Cl", "2i", 0.3855, 0.0011, 0.8684], ["Cl", "2i", 0.4212, 0.4117, 0.1351], ["Cl", "2i", 0.4594, 0.8046, 0.3716]], "relaxed_in": "r²SCAN+U+rVV10 (U = 3 eV on W)", "starting_structure": "a guess, made by putting other elements into another crystal's structure, and relaxing or resizing it with learned potentials"}, "ground_state": {"method": "r²SCAN+U+rVV10", "program": "our DFT code", "energy_above_hull_meV_per_atom": 15, "magnetic_order": "antiferromagnetic"}, "notes_on_the_results": {"notes": ["The remaining notes are on the crystal's structure and ground state.", "The crystal's relaxation began in space group C2/c with 26 atoms in the primitive cell, and didn't keep that symmetry.", "Against the structure on which the magnetic orders were first compared, the lowest one's relaxation strains the crystal by up to 3.6% and shifts atoms by up to 0.25 Å.", "A U works against bonds between atoms of Mo or W, and favours moments in their place. In this crystal, atoms of Mo or W have moments, and their polyhedra share edges or faces. Not all such neighbours really bond. But if these do, their moments, their couplings and the gap may be false, and a form with shorter bonds may be more stable.", "The ground state's band edges weren't searched for again with spin–orbit coupling, so its gap with that may be too wide.", "The gap in r²SCAN+U+rVV10 may be too narrow, but a U on Mo or W can also open a gap in a crystal that is really a metal."]}, "run_times": {"this_property": ["Our DFT code, r²SCAN+U+rVV10 single point with Bader charges (52 atoms, 96 k-points, spin-polarised): 11 min on 32 vCPUs (Intel Xeon)."]}}